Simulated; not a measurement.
{"material": "amorphous Si₀.₇Sc₀.₃O₁.₈₅ on GaN", "family": "amorphous insulators on GaN and silicon carbide", "design": {"channel": "GaN", "host": "Si", "guest": "Sc", "share": 0.3, "nitrogen": 0}, "what": "one cell of amorphous Si₀.₇Sc₀.₃O₁.₈₅", "formula": "Sc12O74Si28", "method": "Quenched from the melt with the learned potential PET-MAD, which also gave the vibrations, and relaxed with its cell in r²SCAN (our DFT code). The gap with vibrations is from one snapshot, so its difference from the gap at rest is noisy. A gap is at Γ. It passes over one filled level for every 20 anions, and up to as many empty ones that are spread over fewer than ten atoms. The optical permittivity is from r²SCAN in VASP.", "check_against_measurements": {"summary": "Barriers for holes were compared with 18 photoemission values from three groups, mostly of simple oxides on GaN. A change of insulator within one group's values was 0.63 eV off, against 1.03 eV for predicting no change, but among the metal oxides alone it was hardly better than predicting no change. Barriers for electrons failed the same check (1.6 eV off, no better than no change), and oxynitrides, the interface's own dipole and the other properties are unchecked.", "properties": {"barrier for holes": {"bar": "missed, with an error in a change of 0.63 eV, where 0.5 was allowed and predicting no change gives 1.03", "least_change_taken_as_resolved": "0.65 eV"}}, "failed": {"barrier for electrons": "an error in a change of 1.63 eV, against a bar of 0.50 and 1.60 for predicting no change"}}, "known_limit": "Against 12 measured cases on GaN and SiC, ten of this method's conduction edges were within about 0.8 eV, as often high as low. MgO's was about 3 eV too low, and that of an oxide of Al and Ti 1.5 eV too high. So a change in the barrier for electrons between insulators was no better than predicting none.", "caveats": ["By our own rule, a cell is partly crystallised if its cations' strongest Bragg peak is over half a perfect crystal's. Glassy ones have 0.15 to 0.4 of it, and some lie between.", "The hybrid's gaps of these glasses can miss those of real films by about 2 eV either way. Silica's is 9.9 eV against a measured 8.9 (Afanas'ev and Stesmans, 2000), and MgO's barriers on GaN are 2.3 eV for holes and 0.1 for electrons, against a measured 1.2 and 2.8 (Supardan and colleagues, 2019)."], "quench_ps": 13.8, "partly_crystallised": false, "density_g_cm3": 2.483, "optical_permittivity_zz": 2.463, "gap_ev": {"r2scan": 5.179, "hse06": 6.279, "dielectric_dependent_pbe0": 8.422, "dielectric_dependent_pbe0_with_vibrations": 8.256}, "cations": {"Sc": {"anions_around": 5.083, "median_bond_angstrom": 2.078}, "Si": {"anions_around": 4.0, "median_bond_angstrom": 1.626}}, "largest_force_left_ev_angstrom": 0.039, "structure_from_learned_potential": {"lattice_angstrom": [[11.835, 0.0, 0.0], [0.0, 11.835, 0.0], [0.0, 0.0, 11.835]], "sites_fractional": [["O", 0.5849, 0.1641, 0.6574], ["Sc", 0.8565, 0.7753, 0.0147], ["O", 0.4014, 0.9217, 0.5128], ["O", 0.4995, 0.0855, 0.4216], ["Si", 0.8686, 0.2299, 0.8526], ["O", 0.9098, 0.1737, 0.4603], ["Si", 0.5556, 0.7685, 0.3447], ["O", 0.3928, 0.372, 0.8377], ["Si", 0.3235, 0.3208, 0.9456], ["O", 0.0334, 0.2833, 0.1327], ["O", 0.2534, 0.4262, 0.9967], ["Si", 0.4422, 0.7501, 0.8136], ["O", 0.8786, 0.1087, 0.9137], ["Si", 0.4037, 0.7846, 0.5381], ["O", 0.0984, 0.9037, 0.2266], ["O", 0.1026, 0.6569, 0.6421], ["Si", 0.7631, 0.649, 0.7823], ["Si", 0.1234, 0.1979, 0.1934], ["O", 0.2161, 0.2826, 0.2549], ["Si", 0.9844, 0.5864, 0.6414], ["O", 0.3499, 0.041, 0.7834], ["O", 0.7961, 0.3072, 0.9404], ["O", 0.0973, 0.0804, 0.5303], ["O", 0.6045, 0.2081, 0.0125], ["O", 0.4719, 0.4621, 0.6547], ["Si", 0.2041, 0.7782, 0.9398], ["O", 0.3109, 0.0057, 0.3208], ["O", 0.9885, 0.2884, 0.8242], ["Si", 0.8159, 0.9872, 0.9171], ["O", 0.7976, 0.215, 0.7358], ["O", 0.3437, 0.1948, 0.6277], ["Si", 0.6718, 0.2558, 0.6969], ["O", 0.959, 0.5997, 0.5044], ["O", 0.6533, 0.2399, 0.3671], ["O", 0.2786, 0.7334, 0.5134], ["O", 0.9991, 0.4528, 0.6674], ["O", 0.6442, 0.4996, 0.2148], ["Sc", 0.6149, 0.5, 0.5705], ["Si", 0.025, 0.7922, 0.2103], ["O", 0.7606, 0.6934, 0.1343], ["O", 0.2687, 0.4362, 0.4064], ["Si", 0.1542, 0.5165, 0.977], ["Si", 0.8434, 0.5528, 0.4346], ["O", 0.6188, 0.3164, 0.8111], ["Sc", 0.219, 0.1372, 0.727], ["Sc", 0.3455, 0.3519, 0.6734], ["Si", 0.5298, 0.5362, 0.2694], ["O", 0.5116, 0.7332, 0.4724], ["O", 0.6897, 0.7804, 0.3344], ["O", 0.9224, 0.9008, 0.8807], ["O", 0.4664, 0.6279, 0.8591], ["Sc", 0.2849, 0.0468, 0.9409], ["O", 0.508, 0.6708, 0.2621], ["O", 0.6928, 0.3469, 0.595], ["Si", 0.4847, 0.1761, 0.0782], ["Sc", 0.7848, 0.2798, 0.4558], ["O", 0.509, 0.1686, 0.2122], ["O", 0.8483, 0.6207, 0.3181], ["O", 0.9937, 0.9419, 0.6814], ["Sc", 0.2343, 0.9647, 0.1807], ["Sc", 0.4616, 0.0574, 0.6461], ["O", 0.0648, 0.1332, 0.302], ["Si", 0.0669, 0.3856, 0.766], ["Si", 0.1611, 0.3637, 0.3518], ["O", 0.198, 0.6475, 0.9755], ["O", 0.4164, 0.464, 0.2326], ["O", 0.7145, 0.9835, 0.8252], ["O", 0.3106, 0.781, 0.8466], ["O", 0.0097, 0.7586, 0.0775], ["O", 0.1094, 0.8085, 0.8389], ["O", 0.2364, 0.8813, 0.0216], ["O", 0.0821, 0.6967, 0.2914], ["Si", 0.0408, 0.1667, 0.4342], ["Sc", 0.2215, 0.7674, 0.6875], ["O", 0.5342, 0.8416, 0.8503], ["O", 0.0993, 0.4861, 0.8544], ["O", 0.1086, 0.2876, 0.453], ["O", 0.6706, 0.5556, 0.737], ["O", 0.1837, 0.1094, 0.1096], ["Si", 0.5295, 0.1974, 0.3439], ["O", 0.4109, 0.7557, 0.6741], ["Sc", 0.5315, 0.4835, 0.8218], ["Sc", 0.745, 0.5258, 0.0851], ["O", 0.0636, 0.4373, 0.2892], ["Si", 0.4231, 0.9778, 0.3853], ["O", 0.1769, 0.3239, 0.7126], ["Si", 0.6593, 0.3137, 0.9457], ["O", 0.066, 0.5027, 0.077], ["O", 0.6247, 0.4411, 0.9801], ["O", 0.2544, 0.2125, 0.8963], ["O", 0.5063, 0.4942, 0.4086], ["Si", 0.7951, 0.7318, 0.2621], ["O", 0.7804, 0.925, 0.0303], ["O", 0.4055, 0.2841, 0.0477], ["Si", 0.0033, 0.4163, 0.1632], ["O", 0.8522, 0.4204, 0.4171], ["O", 0.885, 0.6364, 0.7178], ["O", 0.5754, 0.9326, 0.658], ["O", 0.8945, 0.8235, 0.2519], ["Si", 0.0825, 0.9498, 0.5743], ["O", 0.0544, 0.8569, 0.4819], ["O", 0.7333, 0.5897, 0.5039], ["Sc", 0.1077, 0.7069, 0.4497], ["O", 0.4314, 0.2864, 0.3852], ["O", 0.718, 0.7746, 0.7487], ["Si", 0.3972, 0.414, 0.3597], ["O", 0.4197, 0.0635, 0.0385], ["O", 0.121, 0.032, 0.8434], ["O", 0.4955, 0.8861, 0.3133], ["Si", 0.0382, 0.9292, 0.8113], ["O", 0.2008, 0.9236, 0.6407], ["O", 0.7879, 0.6415, 0.918], ["Si", 0.6383, 0.8853, 0.7659], ["O", 0.8723, 0.4425, 0.1466]]}, "structure_after_r2scan": {"lattice_angstrom": [[11.801, -0.205, -0.322], [-0.205, 11.989, -0.062], [-0.322, -0.062, 11.875]], "sites_fractional": [["O", 0.5612, 0.1798, 0.6635], ["Sc", 0.8377, 0.7774, 0.0169], ["O", 0.4027, 0.9135, 0.5042], ["O", 0.5114, 0.0706, 0.4008], ["Si", 0.8721, 0.2296, 0.8472], ["O", 0.9057, 0.1628, 0.4555], ["Si", 0.548, 0.7532, 0.3487], ["O", 0.3949, 0.3799, 0.8311], ["Si", 0.3307, 0.3394, 0.9425], ["O", 0.0468, 0.2855, 0.1338], ["O", 0.2678, 0.4473, 0.9888], ["Si", 0.4497, 0.7484, 0.8146], ["O", 0.8908, 0.1121, 0.9074], ["Si", 0.4037, 0.7811, 0.5383], ["O", 0.083, 0.896, 0.2226], ["O", 0.1016, 0.6562, 0.6418], ["Si", 0.7593, 0.6728, 0.7564], ["Si", 0.1261, 0.1945, 0.1975], ["O", 0.2214, 0.2718, 0.2736], ["Si", 0.9773, 0.5935, 0.635], ["O", 0.3385, 0.0604, 0.7942], ["O", 0.8125, 0.3083, 0.9365], ["O", 0.0946, 0.0672, 0.5187], ["O", 0.6187, 0.2269, 0.0151], ["O", 0.4748, 0.4612, 0.6526], ["Si", 0.2147, 0.7843, 0.9357], ["O", 0.3124, 0.9925, 0.3126], ["O", 0.9903, 0.2875, 0.8097], ["Si", 0.8302, 0.9892, 0.9128], ["O", 0.7868, 0.2107, 0.7354], ["O", 0.3227, 0.2033, 0.6342], ["Si", 0.6634, 0.2616, 0.6991], ["O", 0.955, 0.5972, 0.4953], ["O", 0.6602, 0.2354, 0.3765], ["O", 0.2769, 0.7259, 0.5144], ["O", 0.9847, 0.4632, 0.6713], ["O", 0.6271, 0.4775, 0.2277], ["Sc", 0.6162, 0.4959, 0.5702], ["Si", 0.0122, 0.7802, 0.2139], ["O", 0.7406, 0.6889, 0.1323], ["O", 0.2791, 0.4113, 0.4362], ["Si", 0.1593, 0.5251, 0.9824], ["Si", 0.8385, 0.541, 0.4251], ["O", 0.6279, 0.3305, 0.8131], ["Sc", 0.2074, 0.162, 0.7443], ["Sc", 0.3379, 0.3626, 0.6638], ["Si", 0.5161, 0.5193, 0.2781], ["O", 0.5081, 0.7259, 0.477], ["O", 0.6828, 0.7658, 0.3389], ["O", 0.9319, 0.9049, 0.8771], ["O", 0.4667, 0.6257, 0.8551], ["Sc", 0.2823, 0.0632, 0.9504], ["O", 0.4977, 0.6513, 0.2683], ["O", 0.693, 0.3473, 0.5979], ["Si", 0.4969, 0.1984, 0.0731], ["Sc", 0.7918, 0.275, 0.4691], ["O", 0.516, 0.1874, 0.2075], ["O", 0.8278, 0.6014, 0.3026], ["O", 0.0017, 0.9345, 0.674], ["Sc", 0.2177, 0.9585, 0.1789], ["Sc", 0.4371, 0.0678, 0.6611], ["O", 0.0584, 0.1289, 0.2964], ["Si", 0.0606, 0.3977, 0.7666], ["Si", 0.1657, 0.3501, 0.3677], ["O", 0.1965, 0.6585, 0.9781], ["O", 0.3989, 0.444, 0.2468], ["O", 0.7261, 0.9805, 0.8186], ["O", 0.3215, 0.7828, 0.8502], ["O", 0.9857, 0.7411, 0.0845], ["O", 0.1194, 0.8155, 0.8333], ["O", 0.2405, 0.8885, 0.02], ["O", 0.0761, 0.6887, 0.291], ["Si", 0.035, 0.1544, 0.4293], ["Sc", 0.2254, 0.7689, 0.6869], ["O", 0.5512, 0.8346, 0.8513], ["O", 0.087, 0.4907, 0.8657], ["O", 0.1032, 0.2752, 0.4589], ["O", 0.6688, 0.5682, 0.7254], ["O", 0.1838, 0.1091, 0.1137], ["Si", 0.5362, 0.1907, 0.3422], ["O", 0.4126, 0.7575, 0.6757], ["Sc", 0.5397, 0.4895, 0.8169], ["Sc", 0.7486, 0.5149, 0.1287], ["O", 0.0811, 0.4326, 0.2998], ["Si", 0.4269, 0.964, 0.378], ["O", 0.1731, 0.3477, 0.7156], ["Si", 0.6783, 0.3265, 0.9465], ["O", 0.0878, 0.5019, 0.0902], ["O", 0.6546, 0.4519, 0.9857], ["O", 0.2498, 0.2302, 0.9054], ["O", 0.5053, 0.4812, 0.4168], ["Si", 0.7816, 0.7227, 0.2623], ["O", 0.7953, 0.9359, 0.0277], ["O", 0.4215, 0.3066, 0.042], ["Si", 0.021, 0.4153, 0.1695], ["O", 0.8558, 0.4114, 0.4132], ["O", 0.8792, 0.6542, 0.6959], ["O", 0.5528, 0.9509, 0.6709], ["O", 0.887, 0.8094, 0.2638], ["Si", 0.0873, 0.9415, 0.5687], ["O", 0.0556, 0.8446, 0.4791], ["O", 0.7317, 0.5764, 0.4914], ["Sc", 0.107, 0.6981, 0.4495], ["O", 0.4396, 0.2694, 0.3949], ["O", 0.7038, 0.787, 0.7071], ["Si", 0.3978, 0.3921, 0.3735], ["O", 0.4302, 0.0875, 0.0268], ["O", 0.1206, 0.0393, 0.8409], ["O", 0.489, 0.8663, 0.3104], ["Si", 0.0433, 0.93, 0.8064], ["O", 0.2094, 0.9192, 0.6354], ["O", 0.785, 0.6819, 0.8895], ["Si", 0.6361, 0.8915, 0.7578], ["O", 0.8889, 0.4367, 0.1541]]}, "run_times": ["r²SCAN and HSE06 on the channel's crystal in our DFT code (4 atoms): 11 s on 16 vCPUs (Intel Xeon).", "melt, quench and vibrations of the glass with PET-MAD, 6 runs (114 atoms): 978 to 2,525 s each on 4 vCPUs (AMD EPYC, Intel Xeon).", "r²SCAN relaxation of the glass in our DFT code, 6 runs (114 atoms): 125 to 663 s each on 16 vCPUs (AMD EPYC, Intel Xeon).", "levels of the glass in our DFT code, once with HSE06 and twice with dielectric-dependent PBE0, 6 runs (114 atoms): 268 to 544 s each on 16 vCPUs (AMD EPYC, Intel Xeon).", "melt and quench of the insulator on the channel with PET-MAD, 10 runs (291 atoms): 796 to 1,895 s each on 16 vCPUs (AMD EPYC, Intel Xeon).", "r²SCAN relaxation of the stack in our DFT code, 10 runs (381 atoms): 300 to 758 s each on 16 vCPUs (AMD EPYC)."]}